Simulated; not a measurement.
{"formula": "Cs4NaU3O12", "space_group": "Im-3m", "property": "relaxed structure and formation energy", "method": {"name": "r²SCAN", "program": "dft", "known_error": "On compounds of Pa to Cm in our tests, with or without rVV10, it missed over 50 measured formation enthalpies by 0.07 to 0.08 eV per atom and 147 volumes by 2.2% on average. Its competing phases and elements may have used any of our builds. Put on one zero, their energies agreed within 0.13 meV per atom in nine of ten, but about one magnetic run in fifty ended in another state."}, "notes": ["A learned potential took the relaxation's first steps, and DFT finished it. No distortion of lower symmetry was looked for, except any that an order of spins or orbitals brings, so the crystal may be unstable against one.", "The values with spin–orbit coupling rest on a further run, with no atom moved and the spins started along c. All the others leave it out. With Pa to Cm we haven't tested the coupling's effect on the formation energy against measurement, and it can differ much between functionals and between programs.", "The hull is built from a list of measured and predicted phases of these elements, in the same method. Most of those were relaxed by a learned potential and then loosely by DFT, which in a few left the potential's cell as it was.", "In our tests the cohesive energies of Th to Cm missed by up to 1 eV per atom.", "The states at the Fermi level are averaged over about 0.1 eV.", "A label such as O1 counts that element's sites, in the structure's order.", "The formation energy is relative to bcc Cs, bcc Na, α-U and O₂ molecules.", "Our list of phases has no other structure of this formula, so none was compared.", "Uranium has no stable isotope, so this crystal is radioactive.", "Without a U, r²SCAN can turn an insulating oxide or halide with moments into a metal.", "r²SCAN can give a metal moments that are too large, or that the real one lacks, and can choose the wrong order."], "caution": "Some of these results are doubtful; see the notes after them.", "structure": {"cell": {"a": 8.908}, "sites": [["Cs", "8c", 0.25, 0.25, 0.25], ["Na", "2a", 0, 0, 0], ["U", "6b", 0, 0.5, 0.5], ["O", "12d", 0.25, 0, 0.5], ["O", "12e", 0.2885, 0, 0]], "relaxed_in": "r²SCAN", "before_relaxation": {"source": "a calculated one from the Alexandria database", "space_group": "Im-3m", "cell": {"a": 8.983}, "sites": [["Cs", "8c", 0.25, 0.25, 0.25], ["Na", "2a", 0, 0, 0], ["U", "6b", 0, 0.5, 0.5], ["O", "12d", 0.25, 0, 0.5], ["O", "12e", 0.2878, 0, 0]]}}, "values": {"formation_energy_eV_per_atom": -2.779, "energy_above_hull_meV_per_atom": 41, "cohesive_energy_eV_per_atom": 5.49, "band_gap_eV": 0.0, "states_at_fermi_level_per_eV_per_atom": 0.48, "unenhanced_sommerfeld_coefficient_mJ_per_K2_per_mol_of_atoms": 1.13, "density_g_per_cm3": 6.86, "volume_Å3_per_atom": 17.67, "magnetic_order": "ferromagnetic", "kind_of_order_is_decided_in_this_method": true, "net_moment_μB_per_formula_unit": 1.0, "formation_energy_with_spin_orbit_eV_per_atom": -2.821, "band_gap_with_spin_orbit_eV": 0.0, "dimensions_of_bonding": 3, "is_polar": false, "nearest_neighbours_Å": {"U–O": 1.88, "Na–O": 2.57, "Cs–O": 3.15}, "neighbours": {"Cs": "12 O (6 at 3.15 and 6 at 3.17 Å) [CsO₁₂ cuboctahedron]", "Na": "6 O at 2.57 Å [NaO₆ octahedron]", "U": "6 O (2 at 1.88 and 4 at 2.23 Å, the nearest two 180° apart) [UO₆ octahedron, uneven bonds]", "O1": "2 U at 2.23 Å (180° apart) and 4 Cs at 3.15 Å", "O2": "1 U at 1.88 Å, 1 Na at 2.57 Å and 4 Cs at 3.17 Å"}, "shortest_distances_of_other_pairs_Å": {"Cs–Na": 3.86, "Cs–U": 3.86}, "lowest_mixture_of_other_formulas": [{"formula": "Cs2UO4", "space_group": "I4/mmm", "share_of_atoms": 0.7, "formation_energy_eV_per_atom": -2.839, "structure_is_from": "the Materials Project"}, {"formula": "Na2U2O7", "space_group": "C2/m", "share_of_atoms": 0.275, "formation_energy_eV_per_atom": -3.025, "structure_is_from": "the Materials Project"}, {"formula": "O2", "space_group": "C2/m", "share_of_atoms": 0.025, "formation_energy_eV_per_atom": -0.028, "structure_is_from": "the Materials Project"}], "energy_above_that_mixture_meV_per_atom": 41}, "notes_on_the_results": {"notes": ["Through its 6 O, Na shares corners with 6 U. Through its 6 O, U shares corners with 2 Na and 4 U (U–O–U 180°). That count leaves out Cs.", "Its Fermi level lies less than 0.1 eV below a gap of about 2.2 eV, with 1 hole between them for every 20 atoms. A functional without exact exchange, or a high symmetry, can spread out a carrier that the real crystal traps.", "Its states at the Fermi level have no value with spin–orbit coupling, since the ground state and the further runs with it and without it don't all have the same net moment, which may or may not be the coupling's doing.", "The moments vanish in a run with spin–orbit coupling, so the magnetic order that is given may exist only without it."]}, "run_times": {"relaxation_and_ground_state": ["The learned potential PET-OMat, first guess at the structure, which DFT may not use (20 atoms): 9 s on 4 vCPUs (Intel Xeon).", "r²SCAN single point, 4 runs (20 atoms): from 9 s (4×4×4 k-mesh, light settings) to 26 s (7×7×7 k-mesh) on 4 vCPUs (Intel Xeon), summing to 71 s.", "r²SCAN relaxation (20 atoms, 5×5×5 k-mesh, spin-polarised, 4 steps): 21 s on 16 vCPUs (AMD EPYC).", "r²SCAN single point, 3 runs (20 atoms, 4×4×4 k-mesh, spin-polarised, light settings): 37 s to 3.1 min each on 4 vCPUs (Intel Xeon), summing to 4.9 min.", "r²SCAN single point, 4 runs (spin-polarised): from 37 s (20 atoms, 7×7×7 k-mesh) to 49 s (40 atoms, 32 k-points, light settings) on 16 vCPUs (Intel Xeon), summing to 2.9 min.", "r²SCAN single point with band energies, 2 runs (20 atoms, 7×7×7 k-mesh, spin-polarised): 60 s (bands at 11 k-points) and 79 s (bands at 47 k-points) on 16 vCPUs (Intel Xeon).", "r²SCAN single point with density of states (20 atoms, 4×4×4 k-mesh, 8×8×8 k-mesh for the density of states, spin-polarised): 26 s on 16 vCPUs (Intel Xeon).", "r²SCAN+SOC single point with density of states, 3 runs (20 atoms, 4×4×4 k-mesh, 8×8×8 k-mesh for the density of states): 5.8 to 14 min each on 16 vCPUs (Intel Xeon), summing to 26 min.", "Together these used 9.0 vCPU-hours."]}}